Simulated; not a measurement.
{"formula": "Sc3RhC4", "space_group": "Immm", "property": "phonon-limited electrical resistivity", "method": {"name": "An attempt at harmonic phonons and their coupling to the electrons by linear response in r²SCAN, without spin–orbit coupling", "program": "dft", "known_error": "In our tests, several metals that have been made had an imaginary phonon in PBEsol, and of the 48 that didn't, three had one in r²SCAN."}, "notes": ["The remaining notes are on the crystal's structure and ground state.", "A measured crystal that otherwise matches it is reported with a distortion to a lower symmetry, which the calculated one lacks."], "values": {"resistivity_300K_microohm_cm": null}, "structure": {"cell": {"a": 3.396, "b": 4.471, "c": 12.209}, "sites": [["Sc", "2a", 0, 0, 0], ["Sc", "4j", 0.5, 0, 0.3109], ["Rh", "2c", 0.5, 0.5, 0], ["C", "8l", 0, 0.3393, 0.3713]], "relaxed_in": "r²SCAN", "starting_structure": "a calculated one from the Materials Project"}, "ground_state": {"method": "r²SCAN", "program": "dft", "energy_above_hull_meV_per_atom": 0, "magnetic_order": "none"}, "notes_on_the_results": {"notes": ["No value is given. In r²SCAN it has an imaginary harmonic phonon, of 6.5i meV at q = (0.4, 0.33, 1) in the reciprocal axes of the cell that is given. The crystal may distort, or be held by its atoms' own motion, or the functional may be wrong. In that phonon, Rh has 71% of the atoms' mean square displacement and Sc 26%. That displacement is 72% along a and 23% along b. Of the mean square motion between Rh and its nearest neighbours (C), 1% is along the bonds and the rest across them. The run stops at the first phonon past about 2.5i meV, so any that it hadn't reached may be more strongly imaginary."]}, "run_times": {"this_property": ["r²SCAN single point, 2 runs (8 atoms): 7 s (135 k-points) and 13 s (960 k-points) on 4 vCPUs (AMD EPYC).", "r²SCAN relaxation (8 atoms, 405 k-points, 5 steps): 12 s on 16 vCPUs (AMD EPYC).", "r²SCAN DFPT electron–phonon coupling with its ground state, Boltzmann resistivity and Eliashberg equations, stopped early after an imaginary phonon (8 atoms, 405 k-points, 15-point q-mesh): 24 min on 60 vCPUs (AMD EPYC).", "Together these used 25 vCPU-hours."]}}